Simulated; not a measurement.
{"series": "the step X• + NH₃ → X–NH₂ + H (X is the site's own atom), at the dangling bonds in a stack of Al₂O₃ on As-terminated GaAs(001)", "what_changes": "the site", "about": "These values are gathered from the members' own records, and the series may have further members that aren't given here. A pair of members is compared in the methods that have both. The methods disagree on it if two put it in opposite orders, each by more than any stated margin, and it's otherwise too close to tell if one is within that margin. Signs are counted likewise. A percentage is null where the mean size is within the margin. Agreement between methods doesn't show that they're right.", "quantities": [{"quantity": "the barrier from the start, in eV", "methods_and_checks": ["Plane-wave PAW DFT, with waves that fade out about a cutoff of 510 eV and end at 561, the one k-point (¼, ¼, ¼) and 0.01 eV of Gaussian smearing. A learned potential proposed each route, and r²SCAN and HSE06 each relaxed its ends and its elastic band, unless a member's note says otherwise. The other hybrids are single points on HSE06's path, and the other functionals on r²SCAN's. Each member has its own lowest route, so the partner atoms can differ, as well as what the series changes. A route has a start and an end. Each is this route's own local minimum, with the reactants or the products side by side, and their lowest form can lie well under it. A site alone was relaxed once from the clean stack's structure, with no search for lower forms. Against 10 measured activation energies of H₂'s reaction with dangling bonds and of the H's loss, with zero-point terms, HSE06 was 0.35 eV off on average (16% of their size). That missed our marks, but beat predicting no change between like cases. The others' mean misses were: HISS 0.36 eV (17%), r²SCAN 0.39 eV (18%). At the Si and Ge of a channel, its barriers counted from H₂ in the gas were on average 0.33 eV too low (21%), and its energies to free an H atom 0.48 eV too high (18%). Some of the measured barriers count from H₂ dissolved in the oxide, which could move that first error by 0.1 eV (6%) either way. Those are all in Si, SiGe, SiC or SiO₂, and no other material's, passivant's or step's energy was checked. On Al₂O₃ on As-terminated GaAs(001): Its faces' As was allowed to bond to the film's metal but not to O, which sets a large dipole. Eight As atoms there are threefold. In HSE06 the film's bands, and probably its defects' levels with them, lie 1.0 eV lower against the channel than on a cation-terminated (001) face, and the barrier for electrons is 0.4 eV in place of 1.4. Measured barriers are nearer the latter."], "members": [{"member": "a dangling bond on As, backed by two Ga and one Al, at H107, 1.0 Å into the GaAs from interface 2, the lower As-terminated (001) face of GaAs under Al₂O₃", "note": "In HSE06 and r²SCAN the H that is given off ends bonded to As6, and not as a free atom.", "HSE06": 1.43, "HISS": 1.43, "LC-ωPBE": 1.29, "r²SCAN": 1.35, "r²SCAN+rVV10": 1.37, "RPBE": 1.43}, {"member": "a dangling bond on As, backed by two Ga and one As, at H108, 1.6 Å into the GaAs from interface 2, the lower As-terminated (001) face of GaAs under Al₂O₃", "note": "In HSE06 and r²SCAN the H that is given off ends bonded to As6, and not as a free atom. In HSE06 and r²SCAN the program warned that an end may lie above its minimum, which would make the barrier from it too low. In HSE06 the path passes a well of at least 0.26 eV, so it is more than one step, and only one of its tops was climbed. In HSE06 the path dips at least 0.26 eV under its start on that side of the top, so the barrier from that dip is higher. In r²SCAN the step between the relaxed ends differs from its name, as As1–As8 also breaks. In r²SCAN the path passes a well of at least 0.29 eV, so it is more than one step, and only one of its tops was climbed. In r²SCAN the path dips at least 0.29 eV under its start on that side of the top, so the barrier from that dip is higher. In r²SCAN another route's start, with the reactants placed otherwise, lies 0.78 eV under this one's, so the barrier from there is that much higher. The two paths differ in whether As1–As8 changes, so some of the functionals' spread may come from that.", "HSE06": 0.52, "HISS": 0.64, "LC-ωPBE": 0.58, "r²SCAN": 0.41, "r²SCAN+rVV10": 0.4, "RPBE": 0.21}], "agreement": {"margin": 0.05, "all methods": {"on_each_member's_sign": {"agree": 2, "disagree": 0}, "on_each_pair's_order": {"agree": 1, "disagree": 0}}, "HISS against HSE06": {"on_each_member's_sign": {"agree": 2, "disagree": 0}, "on_each_pair's_order": {"agree": 1, "disagree": 0}, "mean_difference": 0.06, "mean_absolute_difference_as_percent_of_the_mean_size": 6.2, "mean_absolute_difference_in_changes_between_members_as_percent_of_their_mean_size": 13.2}, "LC-ωPBE against HSE06": {"on_each_member's_sign": {"agree": 2, "disagree": 0}, "on_each_pair's_order": {"agree": 1, "disagree": 0}, "mean_difference": -0.04, "mean_absolute_difference_as_percent_of_the_mean_size": 10.3, "mean_absolute_difference_in_changes_between_members_as_percent_of_their_mean_size": 22.0}, "r²SCAN against HSE06": {"on_each_member's_sign": {"agree": 2, "disagree": 0}, "on_each_pair's_order": {"agree": 1, "disagree": 0}, "mean_difference": -0.095, "mean_absolute_difference_as_percent_of_the_mean_size": 9.7, "mean_absolute_difference_in_changes_between_members_as_percent_of_their_mean_size": 3.3}, "r²SCAN+rVV10 against HSE06": {"on_each_member's_sign": {"agree": 2, "disagree": 0}, "on_each_pair's_order": {"agree": 1, "disagree": 0}, "mean_difference": -0.09, "mean_absolute_difference_as_percent_of_the_mean_size": 9.2, "mean_absolute_difference_in_changes_between_members_as_percent_of_their_mean_size": 6.6}, "RPBE against HSE06": {"on_each_member's_sign": {"agree": 2, "disagree": 0}, "on_each_pair's_order": {"agree": 1, "disagree": 0}, "mean_difference": -0.155, "mean_absolute_difference_as_percent_of_the_mean_size": 15.9, "mean_absolute_difference_in_changes_between_members_as_percent_of_their_mean_size": 34.1}}}, {"quantity": "the reverse barrier, in eV", "methods_and_checks": ["Plane-wave PAW DFT, with waves that fade out about a cutoff of 510 eV and end at 561, the one k-point (¼, ¼, ¼) and 0.01 eV of Gaussian smearing. A learned potential proposed each route, and r²SCAN and HSE06 each relaxed its ends and its elastic band, unless a member's note says otherwise. The other hybrids are single points on HSE06's path, and the other functionals on r²SCAN's. Each member has its own lowest route, so the partner atoms can differ, as well as what the series changes. A route has a start and an end. Each is this route's own local minimum, with the reactants or the products side by side, and their lowest form can lie well under it. A site alone was relaxed once from the clean stack's structure, with no search for lower forms. Against 10 measured activation energies of H₂'s reaction with dangling bonds and of the H's loss, with zero-point terms, HSE06 was 0.35 eV off on average (16% of their size). That missed our marks, but beat predicting no change between like cases. The others' mean misses were: HISS 0.36 eV (17%), r²SCAN 0.39 eV (18%). At the Si and Ge of a channel, its barriers counted from H₂ in the gas were on average 0.33 eV too low (21%), and its energies to free an H atom 0.48 eV too high (18%). Some of the measured barriers count from H₂ dissolved in the oxide, which could move that first error by 0.1 eV (6%) either way. Those are all in Si, SiGe, SiC or SiO₂, and no other material's, passivant's or step's energy was checked. On Al₂O₃ on As-terminated GaAs(001): Its faces' As was allowed to bond to the film's metal but not to O, which sets a large dipole. Eight As atoms there are threefold. In HSE06 the film's bands, and probably its defects' levels with them, lie 1.0 eV lower against the channel than on a cation-terminated (001) face, and the barrier for electrons is 0.4 eV in place of 1.4. Measured barriers are nearer the latter."], "members": [{"member": "a dangling bond on As, backed by two Ga and one Al, at H107, 1.0 Å into the GaAs from interface 2, the lower As-terminated (001) face of GaAs under Al₂O₃", "note": "In HSE06 and r²SCAN the H that is given off ends bonded to As6, and not as a free atom.", "HSE06": 1.52, "HISS": 1.59, "LC-ωPBE": 1.61, "r²SCAN": 1.46, "r²SCAN+rVV10": 1.45}, {"member": "a dangling bond on As, backed by two Ga and one As, at H108, 1.6 Å into the GaAs from interface 2, the lower As-terminated (001) face of GaAs under Al₂O₃", "note": "In HSE06 and r²SCAN the H that is given off ends bonded to As6, and not as a free atom. In HSE06 and r²SCAN the program warned that an end may lie above its minimum, which would make the barrier from it too low. In HSE06 the path passes a well of at least 0.26 eV, so it is more than one step, and only one of its tops was climbed. In HSE06 the path dips at least 0.26 eV under its start on that side of the top, so the barrier from that dip is higher. In r²SCAN the step between the relaxed ends differs from its name, as As1–As8 also breaks. In r²SCAN the path passes a well of at least 0.29 eV, so it is more than one step, and only one of its tops was climbed. In r²SCAN the path dips at least 0.29 eV under its start on that side of the top, so the barrier from that dip is higher. In r²SCAN another route's start, with the reactants placed otherwise, lies 0.78 eV under this one's, so the barrier from there is that much higher. The two paths differ in whether As1–As8 changes, so some of the functionals' spread may come from that.", "HSE06": 1.1, "HISS": 1.25, "LC-ωPBE": 1.33, "r²SCAN": 1.0, "r²SCAN+rVV10": 0.98, "RPBE": 0.81}], "agreement": {"margin": 0.05, "all methods": {"on_each_member's_sign": {"agree": 2, "disagree": 0}, "on_each_pair's_order": {"agree": 1, "disagree": 0}}, "HISS against HSE06": {"on_each_member's_sign": {"agree": 2, "disagree": 0}, "on_each_pair's_order": {"agree": 1, "disagree": 0}, "mean_difference": 0.11, "mean_absolute_difference_as_percent_of_the_mean_size": 8.4, "mean_absolute_difference_in_changes_between_members_as_percent_of_their_mean_size": 19.0}, "LC-ωPBE against HSE06": {"on_each_member's_sign": {"agree": 2, "disagree": 0}, "on_each_pair's_order": {"agree": 1, "disagree": 0}, "mean_difference": 0.16, "mean_absolute_difference_as_percent_of_the_mean_size": 12.2, "mean_absolute_difference_in_changes_between_members_as_percent_of_their_mean_size": 33.3}, "r²SCAN against HSE06": {"on_each_member's_sign": {"agree": 2, "disagree": 0}, "on_each_pair's_order": {"agree": 1, "disagree": 0}, "mean_difference": -0.08, "mean_absolute_difference_as_percent_of_the_mean_size": 6.1, "mean_absolute_difference_in_changes_between_members_as_percent_of_their_mean_size": 9.5}, "r²SCAN+rVV10 against HSE06": {"on_each_member's_sign": {"agree": 2, "disagree": 0}, "on_each_pair's_order": {"agree": 1, "disagree": 0}, "mean_difference": -0.095, "mean_absolute_difference_as_percent_of_the_mean_size": 7.3, "mean_absolute_difference_in_changes_between_members_as_percent_of_their_mean_size": 11.9}}}, {"quantity": "the reaction energy, in eV", "methods_and_checks": ["Plane-wave PAW DFT, with waves that fade out about a cutoff of 510 eV and end at 561, the one k-point (¼, ¼, ¼) and 0.01 eV of Gaussian smearing. A learned potential proposed each route, and r²SCAN and HSE06 each relaxed its ends and its elastic band, unless a member's note says otherwise. The other hybrids are single points on HSE06's path, and the other functionals on r²SCAN's. Each member has its own lowest route, so the partner atoms can differ, as well as what the series changes. A route has a start and an end. Each is this route's own local minimum, with the reactants or the products side by side, and their lowest form can lie well under it. A site alone was relaxed once from the clean stack's structure, with no search for lower forms. Against 10 measured activation energies of H₂'s reaction with dangling bonds and of the H's loss, with zero-point terms, HSE06 was 0.35 eV off on average (16% of their size). That missed our marks, but beat predicting no change between like cases. The others' mean misses were: HISS 0.36 eV (17%), r²SCAN 0.39 eV (18%). At the Si and Ge of a channel, its barriers counted from H₂ in the gas were on average 0.33 eV too low (21%), and its energies to free an H atom 0.48 eV too high (18%). Some of the measured barriers count from H₂ dissolved in the oxide, which could move that first error by 0.1 eV (6%) either way. Those are all in Si, SiGe, SiC or SiO₂, and no other material's, passivant's or step's energy was checked. On Al₂O₃ on As-terminated GaAs(001): Its faces' As was allowed to bond to the film's metal but not to O, which sets a large dipole. Eight As atoms there are threefold. In HSE06 the film's bands, and probably its defects' levels with them, lie 1.0 eV lower against the channel than on a cation-terminated (001) face, and the barrier for electrons is 0.4 eV in place of 1.4. Measured barriers are nearer the latter."], "members": [{"member": "a dangling bond on As, backed by two Ga and one Al, at H107, 1.0 Å into the GaAs from interface 2, the lower As-terminated (001) face of GaAs under Al₂O₃", "note": "In HSE06 and r²SCAN the H that is given off ends bonded to As6, and not as a free atom.", "HSE06": -0.09, "HISS": -0.16, "LC-ωPBE": -0.32, "r²SCAN": -0.11, "r²SCAN+rVV10": -0.08}, {"member": "a dangling bond on As, backed by two Ga and one As, at H108, 1.6 Å into the GaAs from interface 2, the lower As-terminated (001) face of GaAs under Al₂O₃", "note": "In HSE06 and r²SCAN the H that is given off ends bonded to As6, and not as a free atom. In HSE06 and r²SCAN the program warned that an end may lie above its minimum, which would make the barrier from it too low. In HSE06 the path passes a well of at least 0.26 eV, so it is more than one step, and only one of its tops was climbed. In HSE06 the path dips at least 0.26 eV under its start on that side of the top, so the barrier from that dip is higher. In r²SCAN the step between the relaxed ends differs from its name, as As1–As8 also breaks. In r²SCAN the path passes a well of at least 0.29 eV, so it is more than one step, and only one of its tops was climbed. In r²SCAN the path dips at least 0.29 eV under its start on that side of the top, so the barrier from that dip is higher. In r²SCAN another route's start, with the reactants placed otherwise, lies 0.78 eV under this one's, so the barrier from there is that much higher. The two paths differ in whether As1–As8 changes, so some of the functionals' spread may come from that.", "HSE06": -0.58, "HISS": -0.6, "LC-ωPBE": -0.75, "r²SCAN": -0.59, "r²SCAN+rVV10": -0.58, "RPBE": -0.6}], "agreement": {"margin": 0.05, "all methods": {"on_each_member's_sign": {"agree": 2, "disagree": 0}, "on_each_pair's_order": {"agree": 1, "disagree": 0}}, "HISS against HSE06": {"on_each_member's_sign": {"agree": 2, "disagree": 0}, "on_each_pair's_order": {"agree": 1, "disagree": 0}, "mean_difference": -0.045, "mean_absolute_difference_as_percent_of_the_mean_size": 13.4, "mean_absolute_difference_in_changes_between_members_as_percent_of_their_mean_size": 10.2}, "LC-ωPBE against HSE06": {"on_each_member's_sign": {"agree": 2, "disagree": 0}, "on_each_pair's_order": {"agree": 1, "disagree": 0}, "mean_difference": -0.2, "mean_absolute_difference_as_percent_of_the_mean_size": 59.7, "mean_absolute_difference_in_changes_between_members_as_percent_of_their_mean_size": 12.2}, "r²SCAN against HSE06": {"on_each_member's_sign": {"agree": 2, "disagree": 0}, "on_each_pair's_order": {"agree": 1, "disagree": 0}, "mean_difference": -0.015, "mean_absolute_difference_as_percent_of_the_mean_size": 4.5, "mean_absolute_difference_in_changes_between_members_as_percent_of_their_mean_size": 2.0}, "r²SCAN+rVV10 against HSE06": {"on_each_member's_sign": {"agree": 2, "disagree": 0}, "on_each_pair's_order": {"agree": 1, "disagree": 0}, "mean_difference": 0.005, "mean_absolute_difference_as_percent_of_the_mean_size": 1.5, "mean_absolute_difference_in_changes_between_members_as_percent_of_their_mean_size": 2.0}}}]}